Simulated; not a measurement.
{"formula": "Sc5InSi2", "space_group": "I4/mcm", "property": "plasma frequency and Fermi velocity", "method": {"name": "r²SCAN", "program": "The DFT code and BoltzTraP2 26.3.1", "known_error": "In our tests on 28 metals, its plasma frequencies missed the measured ones by 13% in the median and were mostly too high, most of all in the magnets Fe and FeSn, at 1.7 and 2.6 times the measured."}, "notes": ["BoltzTraP2 interpolated the bands from 399 irreducible k-points. The sums over the Fermi surface are at 300 K, without spin–orbit coupling. The plasma frequency is Drude's, unscreened. All electrons are taken to have one mean free path λ, which isn't calculated. Correlations that make electrons heavier are left out.", "These are the figures of the magnetic order that is given, and can change much with that order."], "caution": "The crystal's structure or ground state is in some doubt; see the notes after the results.", "values": {"plasma_frequency_eV": 2.0, "rms_fermi_velocity_1e5_m_per_s": 2.23, "resistivity_times_mean_free_path_1e-16_ohm_m2": 29.8, "lowest_plasma_frequency_eV": 1.57, "highest_plasma_frequency_eV": 2.18, "resistivity_times_mean_free_path_along_best_axis_1e-16_ohm_m2": 25.7, "resistivity_times_mean_free_path_along_worst_axis_1e-16_ohm_m2": 44.1, "spin_polarisation_of_current_percent": -12}, "structure": {"cell": {"a": 7.207, "c": 12.987}, "sites": [["Sc", "4c", 0, 0, 0], ["Sc", "16l", 0.1648, 0.6648, 0.1387], ["In", "4a", 0, 0, 0.25], ["Si", "8h", 0.3684, 0.8684, 0]], "relaxed_in": "r²SCAN", "starting_structure": "a calculated one from the Alexandria database"}, "ground_state": {"method": "r²SCAN", "program": "dft", "energy_above_hull_meV_per_atom": 22, "magnetic_order": "ferromagnetic", "kind_of_order_is_decided_in_this_method": false}, "notes_on_the_results": {"notes": ["The plasma frequency is 2.18 eV in the ab plane and 1.57 along c, with a root mean square of 2.00.", "The resistivity times λ is 25.7 × 10⁻¹⁶ Ω m² in the ab plane and 44.1 along c, with a harmonic mean of 29.8.", "The mean plasma frequency is 1.33 eV for the majority spin and 1.49 eV for the minority spin, which add in squares. In these sums the two spins have 0.35 and 0.30 states per eV and atom, with root-mean-square velocities of 2.01 and 2.46 × 10⁵ m/s. With one relaxation time, the current's spin polarisation is 12%, in favour of the minority spin.", "The remaining notes are on the crystal's structure and ground state.", "The magnetic order is undecided, since the lowest states are too close to rank with confidence. DFT often gives a metal weak moments that the real one lacks, so this one's may not be real."]}, "run_times": {"this_property": ["r²SCAN single point with band energies, 7 runs (16 atoms, 245 k-points, spin-polarised): from 25 s (bands at 30 k-points) to 95 s (bands at 320 k-points) on 16 vCPUs (AMD EPYC), summing to 7.8 min.", "BoltzTraP2, band interpolation and Boltzmann transport, 4 runs (16 atoms): from 6 s (22 bands, 180 irreducible k-points) to 10 s (21 bands, 66 irreducible k-points) on 4 vCPUs (AMD EPYC), summing to 35 s.", "Together these used 2.1 vCPU-hours."]}}